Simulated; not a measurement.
{"formula": "LiTl2YCl6", "space_group": "P2_1/c", "property": "electric field gradients and quadrupole couplings", "method": {"name": "r²SCAN+rVV10", "program": "dft", "known_error": "In our tests on 74 crystals, 83 quadrupole couplings of various elements lay typically 10% from the measured ones, and within 25% four times in five, though small ones can be far off."}, "notes": ["The gradients are for atoms at rest. Vzz is the tensor's principal value of largest size. A coupling is the size of eQVzz/h, for the isotope's tabulated quadrupole moment Q (Stone, IAEA, INDC(NDS)-0833, 2021). A site's number counts its element's sites in the structure's order.", "Spin–orbit coupling is left out, which can move the gradients at and beside Tl. In our tests it moved some heavy elements' by next to nothing, and Bi's in Bi₂Se₃ by over half.", "We haven't compared a gradient at Tl with measurement, so the known error doesn't cover it.", "The remaining notes are on the crystal's structure and ground state.", "The gap of a halide in r²SCAN+rVV10 is typically 25 to 35% too narrow, by our tests.", "With spin–orbit coupling a gap in r²SCAN+rVV10 is usually too narrow, so it needn't be nearer the real one than the gap without."], "caution": "Some of these results are doubtful; see the notes after them.", "structure": {"cell": {"a": 7.115, "b": 7.208, "c": 12.407, "beta": 124.75}, "sites": [["Li", "2a", 0, 0, 0], ["Tl", "4e", 0.2385, 0.0454, 0.7485], ["Y", "2d", 0.5, 0, 0.5], ["Cl", "4e", 0.1733, 0.2125, 0.4691], ["Cl", "4e", 0.2583, 0.7053, 0.47], ["Cl", "4e", 0.3071, 0.0055, 0.2462]], "relaxed_in": "r²SCAN+rVV10", "starting_structure": "a calculated one from the Alexandria database"}, "values": {"sites": {"Li": {"Vzz_1e21_V_per_m2": 0.007, "asymmetry": 0.84, "isotope": "7Li", "quadrupole_coupling_size_MHz": 0.0068, "highest_NQR_line_MHz": 0.0038}, "Tl": {"Vzz_1e21_V_per_m2": 3.73, "asymmetry": 0.83}, "Y": {"Vzz_1e21_V_per_m2": 0.34, "asymmetry": 0.68}, "Cl1": {"Vzz_1e21_V_per_m2": 2.99, "asymmetry": 0.23, "Vzz_axis": "towards a neighbouring Y", "isotope": "35Cl", "quadrupole_coupling_size_MHz": 5.91, "highest_NQR_line_MHz": 2.98}, "Cl2": {"Vzz_1e21_V_per_m2": 3.17, "asymmetry": 0.23, "Vzz_axis": "towards a neighbouring Y", "isotope": "35Cl", "quadrupole_coupling_size_MHz": 6.26, "highest_NQR_line_MHz": 3.16}, "Cl3": {"Vzz_1e21_V_per_m2": 2.96, "asymmetry": 0.4, "Vzz_axis": "towards a neighbouring Y", "isotope": "35Cl", "quadrupole_coupling_size_MHz": 5.86, "highest_NQR_line_MHz": 3.0}}}, "ground_state": {"method": "r²SCAN+rVV10", "program": "dft", "energy_above_hull_meV_per_atom": 15, "magnetic_order": "none"}, "notes_on_the_results": {"notes": ["By Löwdin's projections, Cl1's p orbital along the axis of Vzz holds 1.82 electrons, and the two across it 1.85 each on average; Cl2's p orbital along the axis of Vzz holds 1.81 electrons, and the two across it 1.85 each on average; Cl3's p orbital along the axis of Vzz holds 1.82 electrons, and the two across it 1.85 each on average. These counts move charge from anions to cations, so they compare only between sites with like neighbours, and to about 0.03 electron. In our tests an imbalance of under 0.2 electron followed the gradient poorly.", "Where the asymmetry is near 1, Vzz's sign and axis say little."]}, "run_times": {"this_property": ["r²SCAN+rVV10 single point with electric field gradients (20 atoms, 72 k-points): 34 s on 16 vCPUs (Intel Xeon).", "r²SCAN+rVV10 single point (20 atoms, 72 k-points): 27 s on 16 vCPUs (Intel Xeon).", "Together these used 16 vCPU-minutes."]}}